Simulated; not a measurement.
{"formula": "SrTe", "space_group": "Fm-3m", "property": "relaxed structure and ground state", "method": {"name": "MS2", "program": "VASP 6.6.1", "in_general": "The crystal is relaxed with density functional theory in VASP, a plane-wave PAW code, using MS2, a meta-GGA functional, with spin. DFT starts from a learned potential's guess (PET-MAD or PET-OMat) where that lies near the starting structure, and from the starting structure too where the guess goes far. A few collinear magnetic orders are tried wherever a moment survives, and the relaxation keeps the starting symmetry unless such an order lowers it. All this is at 0 K, for perfectly ordered crystals, without zero-point energy, spin–orbit coupling, a Hubbard U or long-range dispersion forces. VASP gives the energies, forces and stresses, and our own optimiser moves the atoms and the cell, with the stress corrected for the finite cutoff. In our tests, runs on one structure settled in states up to 0.17 eV per atom apart, and volumes were up to 8% too small.", "caveats": ["Spin–orbit coupling, which is left out, may narrow this gap. In our tests on 257 tellurides, pooled over methods from PBE and r²SCAN to hybrids and G₀W₀, it took 0.2 eV off the gap in the median, and up to 0.6."]}, "values": {"volume_Å3_per_atom": 37.27, "density_g_per_cm3": 4.79, "formation_energy_eV_per_atom": -1.82, "band_gap_eV": 2.07, "least_direct_gap_eV": 2.81, "magnetic_order": "none"}, "structure": {"cell": {"a": 6.681}, "sites": [["Sr", "4a", 0, 0, 0], ["Te", "4b", 0.5, 0.5, 0.5]], "relaxed_in": "MS2", "starting_structure": "a calculated one from the Materials Project", "before_relaxation": {"space_group": "Fm-3m", "cell": {"a": 6.712}, "sites": [["Sr", "4a", 0, 0, 0], ["Te", "4b", 0.5, 0.5, 0.5]]}}, "notes_on_the_results": {"notes": ["Relaxed SrTe: space group Fm-3m, 2 atoms in the primitive cell, 37.27 Å³ per atom, 4.79 g/cm³", "Neighbours: Sr has 6 Te at 3.34 Å [SrTe₆ octahedron]. Te has 6 Sr at 3.34 Å.", "Formation energy: −1.820 eV per atom, from fcc Sr (space group Fm-3m) and trigonal Te (space group P3_121).", "Magnetism: no moments survive from a start with parallel spins.", "Band gap (MS2): 2.07 eV, indirect, from Γ to X. The least direct gap is 2.81 eV, at X. Spin–orbit coupling, which is left out, may narrow this gap. In our tests on 257 tellurides, pooled over methods from PBE and r²SCAN to hybrids and G₀W₀, it took 0.2 eV off the gap in the median, and up to 0.6."]}, "run_times": {"this_calculation": ["VASP, MS2 single point (2 atoms, 4×4×4 k-mesh, spin-polarised, light settings): 26 s on 4 vCPUs (AMD EPYC).", "The learned potential PET-OMat, finite-difference Hessian to precondition DFT's relaxation, 2 runs (2 atoms): 9 to 10 s each on 4 vCPUs (AMD EPYC).", "VASP, MS2 relaxation, 2 runs (2 atoms, 3 steps): 44 s (4×4×4 k-mesh) and 57 s (7×7×7 k-mesh) on 4 vCPUs (AMD EPYC).", "VASP, MS2 single point with band energies (2 atoms, 5×5×5 k-mesh, bands at 66 k-points): 55 s on 4 vCPUs (AMD EPYC).", "Together these used 13 vCPU-minutes."]}}